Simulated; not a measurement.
{"formula": "Gd3UO4Br4", "space_group": "Amm2", "property": "magnetic ordering temperature, exchange couplings and magnons", "method": {"name": "r²SCAN+rVV10 fit to collinear orders' energies, with a classical Monte Carlo", "program": "The DFT code and UppASD 6.0.2", "known_error": "Our tests had too few crystals with such spins to give its error."}, "notes": ["These values belong to the calculated collinear order, which may well not be the real one, and another order would have others.", "The couplings are from the energies of collinear orders, with the relaxed crystal held. 23 runs were made, in cells of up to 24 atoms. The k-meshes have 36 to 72 points.", "The Curie–Weiss temperature is much rougher than an ordering temperature, and can have the wrong sign where couplings compete.", "The model leaves out the spins' dipolar energy, which matters where they order at a few kelvin.", "An element's sites are numbered as they come in the structure.", "The remaining notes are on the crystal's structure and ground state.", "A partly filled 5f shell has several states in r²SCAN, and a calculation can end in one that is up to 0.1 eV per atom above the lowest, with another gap and another ranking of the magnetic orders.", "The ground state's moments on uranium are the spins alone, without the orbital moments that spin–orbit coupling brings. The real moments on uranium, and their order, may be quite different, or they may vanish.", "r²SCAN puts the filled 5f levels of uranium too high and the empty ones too low, so the real gap may be much wider than r²SCAN's, as it was by 1.5 to 2 eV in our tests of three dioxides.", "r²SCAN+rVV10 can choose the wrong magnetic order, or give one to a crystal that really has none."], "caution": "Some of these results are doubtful; see the notes after them.", "structure": {"cell": {"a": 3.917, "b": 7.865, "c": 15.756}, "sites": [["Gd", "2a", 0, 0, 0], ["Gd", "4e", 0.5, 0.2514, 0.1439], ["U", "2a", 0, 0, 0.4881], ["O", "2b", 0.5, 0, 0.0729], ["O", "2b", 0.5, 0, 0.57], ["O", "4d", 0, 0.2509, 0.5713], ["Br", "2a", 0, 0, 0.2463], ["Br", "2a", 0, 0, 0.7421], ["Br", "4e", 0.5, 0.2398, 0.8969]], "relaxed_in": "r²SCAN+rVV10", "starting_structure": "a calculated one, made by putting other elements into a structure from the Materials Project or the Crystallography Open Database and relaxing it with the learned potential PET-OMat"}, "values": {"neel_temperature_K": null}, "ground_state": {"method": "r²SCAN+rVV10", "program": "dft", "energy_above_hull_meV_per_atom": 10, "magnetic_order": "antiferromagnetic"}, "notes_on_the_results": {"notes": ["Those differ slightly, which adds to the error of any difference between the runs, and can by itself fail a check.", "Because of the f moments of U, none of the figures below is given as a value.", "They are fitted to E = −Σ J e·e over pairs of unit vectors, so a positive J favours parallel spins. There are 15 couplings, out to 6.7 Å, which take in those of longer bonds. Of the couplings, 7 are too small to tell from none, and taken as none. The fit has no separate term for 2 bonds within that reach, the shortest at 6.60 Å, so their couplings are either missing or taken in by others. The fit misses the energies by 1.3 meV per spin, where those energies span 33 meV per spin. With only 8 of the couplings it misses by 2.1, so the others may be standing in for something else, and the results are rough. The spins are Gd1 7.0, Gd2 7.0 and U 3.0 μB, by the orders' net moments. Spin–orbit coupling is left out, and the functional describes the f moments of U badly, so what follows may be far from the truth.", "The chief couplings in meV, each with the first atom's number of such neighbours and how their spins lie: Gd1–Gd2 −1.0 (4 at 3.59 Å, half opposed); Gd2–U −4.3 (2 at 3.70 Å, half opposed); Gd1–Gd1 +6.5 (2 at 3.92 Å, opposed); Gd2–Gd2 −18.6 (2 at 3.92 Å, opposed), −2.2 (2 at 5.57 Å, parallel); U–U −13.2 (2 at 3.92 Å, opposed); Gd1–U −2.7 (2 at 3.94 Å, opposed), +1.1 (4 at 5.55 Å, parallel).", "All of one atom's couplings add up to: Gd1 −3.12, Gd2 +32.9, U +36.2 meV. In such a sum each counts as positive where it favours this order. In the model, parallel spins lie 30 meV per spin above this order, with the structure held.", "Cooled in UppASD, the model ends in a spiral or canted state, 3.4 meV per spin below this order. That gain is 21.7% of the cooled state's energy. In that state the Gd1–Gd1 pairs at 3.92 Å that are opposed in this order have a mean cosine of +0.71, and the Gd2–Gd2 pairs at 5.57 Å that are parallel in this order have a mean cosine of −1.00.", "In a classical Monte Carlo (UppASD) the cooled state orders at 5.4 K, against 161 K in mean field. That state isn't the collinear order that was calculated. In two directions or three the order has next to no stiffness against a slow twist, since its couplings are weak there, or cancel. The Monte Carlo's figure then rests on what little holds the order together, and on the shape of the sample that was simulated, so it isn't given as a value. Whether and where the real crystal orders would also depend on quantum fluctuations and on the anisotropy, which is left out. The Curie–Weiss temperature is −120 K for these classical spins.", "With the same couplings, quantum spins that all had one S would have mean-field and Curie–Weiss temperatures (S + 1)/S times as large as these classical ones. But the model's moments differ in size, and if the real spins do too, no such factor holds.", "The remaining notes are on the crystal's structure and ground state.", "In rougher runs, whose k-points may differ, another magnetic order lies only 3.2 meV per Gd or U atom above the one that is given, and has a gap in r²SCAN+rVV10 that is about 0.5 eV narrower."]}, "run_times": {"this_property": ["r²SCAN+rVV10 single point, 3 runs (24 atoms, spin-polarised): from 79 s (36 k-points) to 95 s (48 k-points) on 16 vCPUs (Intel Xeon), summing to 4.3 min.", "r²SCAN+rVV10 single point, 4 runs (12 atoms, 72 k-points, spin-polarised): 3.2 to 3.7 min each on 4 vCPUs (Intel Xeon), summing to 14 min.", "r²SCAN+rVV10 single point, 16 runs (spin-polarised): from 83 s to 17 min (both of those: 24 atoms, 36 k-points) on 16 vCPUs (Intel Xeon), summing to 88 min.", "UppASD, classical Heisenberg Monte Carlo temperature scan with the model's ground state (8 spins and 40 couplings per cell, supercells of some thousands of spins): 80 s on 16 vCPUs (AMD EPYC).", "Together these used 26 vCPU-hours."]}}